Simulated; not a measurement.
{"property": "binding of a point defect to a dislocation", "host": "SiC", "host_structure": "zinc-blende", "dislocation": "30° Shockley partial", "burgers_vector": "1/6⟨112⟩, 1.78 Å long", "line": "⟨110⟩", "glide_plane": "{111}", "core": "Si core", "form": "glide set, with its core atoms paired along the line", "defect": "Ga in place of Si", "series": ["Substitutes for Si, and its vacancy, at the 30° Shockley partial (Si core) in 3C-SiC, by defect", "Ga in place of Si at the dislocations of 3C-SiC, by dislocation"], "definition": "The defect's energy in the perfect crystal less that at its best place found at the core, each over the same cell without it, so that a positive value means attraction. The defect is defined by the atoms added and removed, and may take any shape. The main value has the Fermi level at the middle of each method's own gap, and on each side the charge that HSE06 makes stable there, among those found. The cores' own bands keep their filling.", "cell": "A periodic cell of 576 atoms, 12.3 Å long along the line, has two straight dislocations of opposite sign, joined by a ribbon of intrinsic stacking fault. Each lies 15 Å from the nearest other, and the cell was strained to cancel its mean stress, except along the line. The two cores are chemically unlike. One dislocation takes the defect.", "method": "Plane-wave PAW DFT in our DFT code, at 0 K, with no vibrations or spin–orbit coupling. Every run has a cutoff of 330 eV (the middle of its fade, and below the program's default for many elements) and Gaussian smearing of 0.01 eV. r²SCAN relaxed the structures, at its own lattice. The values in HSE06 and a dielectric-dependent r²SCAN hybrid (15.3% exact exchange, which is 1/ε∞ in r²SCAN) are single points on those. Each supercell's energy follows our DFT code's search for lower electronic states, magnetic ones included. The reference is a perfect supercell of 576 atoms with the same length along the line. Forces are under 0.02 eV/Å, at the k-point (¼, ¼, ¼). Charged cells have Kumagai and Oba's correction, with r²SCAN's static permittivity (a mean of 9.8), and the two cells are aligned by the potential at the atoms farthest from the cores. A charge counts only where our own test finds its carriers bound to the defect, and not spread through the cell or along a core. A carrier that only a hybrid's own relaxation would trap is missed.", "search": "At the core the learned potential PET-MAD made 62 relaxations, from unlike sites and from random leaps. At each charge of the main search another learned potential relaxed 40 starts. DFT relaxed 25 structures: the lowest of those and some sites picked for their strain or bonding, and at other charges its own lowest and some with a bond opened. The perfect crystal was searched likewise, with 3 in DFT.", "known_errors": "This kind of calculation missed its small check against measurements. In Si, r²SCAN binds neutral O 44% and neutral B 90% more strongly than measured, and neutral Au 53% more weakly, though measurements average over sites. A weaker check of sites, mostly against images of nitride alloys, passed with 9 of 10: in eight cases in GaN, AlN and diamond (four from one experiment) r²SCAN puts the solute on the observed side of the core, as its size alone would, and in GaN it picks the dislocation that gathers more Al, but not the one that gathers more Mg. Binding energies in other hosts, and the charge levels, are unchecked. In 15 repeats, a cell with 1.8 times the atoms changed r²SCAN's binding by 0.025 eV (3%) on average, and by up to 0.08 eV (20%) for a charged dopant in GaAs. In 5, a longer line changed it by 0.016 eV (1%) on average. In 29 random cases, two searches from different seeds, one twice as wide and neither with exchanges of atoms, gave main values within 0.05 eV in 25. For a vacancy and an interstitial in SiC they differed by 0.6 and 0.7 eV (19 and 66%). In 6 cases the energy at some charge differed by over 0.1 eV, so the other charges and the levels are less sure. On 67 bindings in 14 semiconductors, r²SCAN in VASP differed by 0.024 eV (2%) on average, and at most by 0.18 eV (43%), for Cu in InP. That leaves out five in which VASP ended in another spin state, and those in which it gave no value. In 58 tests of r²SCAN, PBEsol and RPBE on small cells, these settings gave forces within 0.5% of those at 600 eV with the default cores.", "doubts": ["Some of these results are doubtful; see the notes after them."], "charge": {"at_the_core": 1, "in_the_perfect_crystal": -1}, "binding_energy_eV": {"r²SCAN": 0.97, "HSE06": 1.23, "dielectric-dependent r²SCAN hybrid": 1.1}, "agreement": "All find attraction. They span 0.26 eV, or 24% of their mean size.", "by_charge": {"+3": {"r²SCAN at the core": "3 C at 1.91 Å, 0.0 μB, but not stable while the clean core is neutral, so the core itself may hold these carriers", "r²SCAN in the perfect crystal": "not calculated"}, "+2": {"r²SCAN at the core": "3 C at 1.91 Å, 1.0 μB, but not stable while the clean core is neutral, so the core itself may hold these carriers", "r²SCAN in the perfect crystal": "not calculated"}, "+1": {"r²SCAN at the core": "3 C at 1.90–1.92 Å, 0.0 μB", "r²SCAN in the perfect crystal": "leaves holes in a band"}, "0": {"r²SCAN at the core": "3 C at 1.92–1.94 Å, 1.0 μB", "r²SCAN in the perfect crystal": "4 C at 1.99–2.03 Å, 1.0 μB", "binding_eV": {"r²SCAN": 1.3, "HSE06": 1.56}}, "−1": {"r²SCAN at the core": "4 C at 2.02–2.06 Å, 0.0 μB", "r²SCAN in the perfect crystal": "4 C at 2.00 Å, 0.0 μB", "binding_eV": {"r²SCAN": 0.43, "HSE06": 0.44}}}, "charge_levels": {"about": "Transitions between the charges that count, in eV above the perfect crystal's valence edge, so with no shallow, hydrogen-like ones. HSE06 has only the charges that r²SCAN makes stable, or nearly so, in or near its gap, at the core or in the crystal. The core's are given only within the window in which the clean core stays neutral, as judged by the clean array's bands and by opening a bond to trap two carriers.", "r²SCAN": {"crystal's_gap": 1.72, "in_the_perfect_crystal": {"0/−1": 0.17}, "window": [0.49, 1.72], "at_the_core": {"+1/−1": 1.13}, "binding_eV_with_the_Fermi_level_at_the_window's_ends": [1.71, 0.43]}, "HSE06": {"crystal's_gap": 2.23, "in_the_perfect_crystal": {"0/−1": 0.25}, "window": [0.77, 2.23], "at_the_core": {"+1/−1": 1.5}, "binding_eV_with_the_Fermi_level_at_the_window's_ends": [1.91, 0.44]}}, "by_place": {"about": "r²SCAN's binding at each unlike place that it relaxed, with the charge −1 there and in the perfect crystal.", "columns": ["x from the core's middle (Å)", "y", "the clean site's volume (% over the crystal's)", "nearest atoms", "binding (eV)"], "rows": [[1.5, -2.1, 5.8, "4 C at 2.02–2.06 Å", 0.43], [1.5, -2.1, 5.2, "4 C at 2.01–2.07 Å", 0.42], [-7.9, 7.9, 0.1, "4 C at 1.99–2.00 Å", 0.03, "between the dislocations"], [0.1, 0.6, 11.9, "3 C + 1 Si at 1.94–2.42 Å", -0.09], [0.1, 0.6, 11.1, "3 C + 1 Si at 1.96–2.41 Å", -0.09], [-0.8, 3.0, -4.6, "4 C at 1.95–2.00 Å", -0.27]]}, "structures_in_r²SCAN": {"about": "Of the main states. Atoms are given in Å from the guest, with z along the line, and at the core y normal to {111}. The crystal's nearest neighbours are 1.89 Å apart. A Löwdin charge depends on its basis, and suits only a comparison of the two places.", "clean_core": {"period_ang": 6.16, "in_6.16_ang_of_line": {"rings_of_3_4_5_or_7_atoms": {"5": 3}, "atoms_without_their_four_usual_neighbours": {"Si bonded to 3 C and 1 Si": 2}}, "shortest_and_longest_bonds_ang": {"Si–C": [1.84, 2.0], "Si–Si": [2.37, 2.37]}, "least_and_greatest_bond_angle_deg": [91, 124]}, "at_the_core": {"ang_from_the_core's_middle": 0.6, "side": "the extra half-plane's (compressed)", "clean_site's_Voronoi_volume_percent_over_the_crystal's": 11.1, "clean_site's_neighbours": {"C": 3, "Si": 1}, "electron's_potential_energy_at_the_clean_site_over_the_far_atoms'_eV": 0.42, "nearest_atoms": "3 C at 1.90–1.92 Å", "ang_off_its_site": 0.3, "host_atoms_that_moved_over_0.3_bonds": 2, "Lowdin_charge_e": 0.62, "moment_added_to_the_cell_muB": 0.0, "charge_correction_eV": 0.1, "atoms": ["Ga 0.00 0.00 0.00", "C 1.68 -0.84 -0.32", "C -1.67 -0.82 0.43", "C 0.01 1.91 0.08", "Si -2.52 -0.15 -1.18", "Si 2.52 -0.16 1.26", "Si -0.88 2.44 -1.44", "Si 1.77 2.42 -0.06", "Si -0.89 2.44 1.63", "Si 1.41 -2.69 -0.56", "Si -1.43 -2.67 0.64", "Si 2.55 -0.16 -1.79", "Si -0.03 0.02 3.16", "Si -2.55 -0.14 1.90", "C -1.56 -0.76 -2.69", "C 1.53 -0.80 2.76", "Si 0.01 0.04 -3.37", "C -0.44 -3.25 -0.83", "C -2.61 1.73 -1.30"]}, "in_the_perfect_crystal": {"nearest_atoms": "4 C at 2.00 Å", "ang_off_its_site": 0.0, "host_atoms_that_moved_over_0.3_bonds": 0, "Lowdin_charge_e": 0.53, "moment_added_to_the_cell_muB": 0.0, "charge_correction_eV": 0.1, "atoms": ["Ga 0.00 0.00 0.00", "C 0.94 -0.67 1.63", "C 0.94 -0.67 -1.63", "C 0.00 2.00 0.00", "C -1.88 -0.67 0.00", "Si 0.01 -0.01 3.08", "Si 0.01 -0.01 -3.08", "Si 1.77 2.53 0.00", "Si -1.79 -2.51 0.00", "Si -2.68 -0.01 1.53", "Si 2.66 -0.01 1.55", "Si -0.88 2.53 1.53", "Si 0.90 -2.51 1.55", "Si 2.66 -0.01 -1.55", "Si 0.90 -2.51 -1.55", "Si -2.68 -0.01 -1.53", "Si -0.88 2.53 -1.53"]}}, "notes_on_the_results": {"doubts": ["Atoms over two bonds from the defect moved by up to 0.7 Å, so the core has shifted or been rebuilt, and the value holds for one defect in each 12 Å of line."]}, "run_times": ["r²SCAN relaxation of the host alone in the dipole's cell, with a search for lower electronic states, in our DFT code (576 atoms): 290 s on 16 vCPUs (AMD EPYC).", "a search of a defect's sites and shapes, with the learned potential PET-MAD, 2 runs (576 atoms): 236 to 305 s each on 16 vCPUs (AMD EPYC, Intel Xeon).", "r²SCAN relaxation of the defect in the dipole's cell, with a search for lower electronic states, in our DFT code, 25 runs (576 atoms): 18 to 51 s each on one H100.", "relaxations with a learned potential, and not DFT, 8 runs (576 atoms): 3 to 10 s each on one shared H100.", "r²SCAN relaxation of the host after the guest has left, in the dipole's cell, with a search for lower electronic states, in our DFT code, 2 runs (576 atoms): 19 to 23 s each on one H100.", "HSE06 single point of the defect in the dipole's cell, with a search for lower electronic states, in our DFT code, 5 runs (576 atoms): 30 to 32 s each on one H100.", "HSE06 single point of the host alone in the dipole's cell, with a search for lower electronic states, in our DFT code (576 atoms): 27 s on one H200.", "r²SCAN relaxation of carriers that the clean core traps, in the dipole's cell, with a search for lower electronic states, in our DFT code, 2 runs (576 atoms): 298 to 303 s each on 16 vCPUs (AMD EPYC).", "HSE06 single point of carriers that the clean core traps, in the dipole's cell, with a search for lower electronic states, in our DFT code (576 atoms): 28 s on one H200.", "dielectric-dependent r²SCAN hybrid single point of the defect in the dipole's cell, with a search for lower electronic states, in our DFT code (576 atoms): 41 s on one H100.", "dielectric-dependent r²SCAN hybrid single point of the host alone in the dipole's cell, with a search for lower electronic states, in our DFT code (576 atoms): 38 s on one H200.", "r²SCAN relaxation of the host alone in the perfect supercell, with a search for lower electronic states, in our DFT code (576 atoms): 245 s on 16 vCPUs (AMD EPYC).", "r²SCAN relaxation of the defect in the perfect supercell, with a search for lower electronic states, in our DFT code, 3 runs (576 atoms): 18 to 49 s each on one H100.", "HSE06 single point of the defect in the perfect supercell, with a search for lower electronic states, in our DFT code, 2 runs (576 atoms): 30 to 34 s each on one H100.", "HSE06 single point of the host alone in the perfect supercell, with a search for lower electronic states, in our DFT code (576 atoms): 29 s on one H200.", "dielectric-dependent r²SCAN hybrid single point of the defect in the perfect supercell, with a search for lower electronic states, in our DFT code (576 atoms): 46 s on one H100.", "dielectric-dependent r²SCAN hybrid single point of the host alone in the perfect supercell, with a search for lower electronic states, in our DFT code (576 atoms): 36 s on one H200."]}